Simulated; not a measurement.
{"formula": "Ba2Pd2In", "space_group": "C2/c", "property": "optical response and colour of a metal", "method": {"name": "r²SCAN", "program": "dft", "known_error": "In our tests on 21 metals, its reflectance near 633 nm missed the measured one by 4 percentage points in the median, but by 19 to 28 in copper, TiN and AuAl₂, and in an earlier test by 38 in VN."}, "notes": ["The spectrum is that of independent particles, without local fields or spin–orbit coupling. The free electrons' damping isn't calculated, but taken as 0.1 eV. The transitions between bands are smeared by 0.1 eV, and their lifetimes, which would smooth peaks and dips, are left out.", "A reflectance is a flat surface's at normal incidence, and the colour is that of its mirror reflection in daylight. They and ε are means over polarisations. The film is free-standing and has that mean ε, and the sunlight is AM1.5G. The sphere is far smaller than the wavelength, and a value for a range is a mean over photon energy.", "The lowest plasmon is taken as the first energy at which ε₁ rises through zero with an ε₂ under 2, or under 5 if that zero is sharp. The strongest peak of energy loss can lie far higher. Over 8 eV ε₁ often grazes zero, so the plasmon can be many eV wide, and another zero could have counted. Its energy hasn't been tested against measurement."], "structure": {"cell": {"a": 10.87, "b": 6.345, "c": 8.444, "beta": 103.81}, "sites": [["Ba", "8f", 0.1468, 0.1415, 0.1448], ["Pd", "8f", 0.1344, 0.3637, 0.5033], ["In", "4e", 0, 0.6246, 0.25]], "relaxed_in": "r²SCAN", "starting_structure": "a calculated one, made by putting other elements into a structure from the Materials Project or the Crystallography Open Database and relaxing it with the learned potential PET-OMat"}, "values": {"unscreened_plasma_energy_of_free_electrons_eV": 2.07, "least_unscreened_plasma_energy_over_polarisations_eV": 1.44, "polarisation_of_plasmon_and_onset": "in the direction in which the crystal conducts best", "lowest_plasmon_eV": 8.62, "interband_onset_eV": null, "reflectance_percent": {"450 nm": 45, "550 nm": 49, "633 nm": 56, "650 nm": 57}, "permittivity_at_633_nm": {"ε1": -4.8, "ε2": 14}, "interband_ε2": {"0.5 eV": 54, "0.75 eV": 46, "1 eV": 34, "1.25 eV": 23, "1.5 eV": 20, "2 eV": 13, "3 eV": 7.6, "5 eV": 4.4}, "plasmonic_quality_−ε1/ε2_at_633_nm": 0.34, "colour_CIELAB": {"L*": 76, "a*": 4, "b*": 6, "C*": 8}, "sunlight_absorbed_by_an_opaque_piece_percent": 45, "daylight_through_a_10_nm_film_percent": 39, "width_of_hyperbolic_range_eV": 0.0, "absorption_of_a_small_sphere_in_water_um2_per_um3": {"400 to 700 nm": 25, "700 to 1350 nm": 6.1}, "mean_interband_ε2_from_800_to_2500_nm": 35}, "ground_state": {"method": "r²SCAN", "program": "dft", "energy_above_hull_meV_per_atom": 0, "magnetic_order": "none"}, "notes_on_the_results": {"notes": ["The DFT code found the electrons' ground state again for the spectrum, with its own PAW datasets, at the structure that an earlier build had relaxed. The spectrum's ε₁ includes, at each photon energy, the part from the empty bands above those that are summed, and from the atoms' cores where their datasets allow that.", "The free electrons' plasma energy is 2.07 eV (2.7 at 27° from c, 1.9 at 41° from a and 1.4 along b). The plasmon is given for light polarised in the direction in which the crystal conducts best. That polarisation's ε₁ first rises through zero at 7.21 eV, but with an ε₂ of 2.0 that is too damped to count as a plasmon. With such a loss a zero counts only if its width is under a fifth of its energy, and this one's width is 4.56 eV. The lowest zero that is sharp, or has little loss, is the plasmon at 8.62 eV.", "For light polarised in the direction in which the crystal conducts best, the ε₂ of the transitions between bands is already over 1 at 0.3 eV, the lowest energy that is looked at, so no onset is given. A clear window, in which it stays under 1 just above the plasmon, is looked for only where the plasmon lies under 5 eV.", "At 633 nm, by axis, ε is −9.9 + 12i at 24° from c, −3.9 + 18i at 38° from a and −0.57 + 12i along b. Depending on the polarisation, the reflectance runs from 46 to 66%, a contrast of 20 points.", "The absorption of a small sphere of it in water has no strong, clear peak between 0.5 and 5 eV, but rises to 100 μm² per μm³ by 5 eV. The sphere's plasmon needs ε₁ near −3.5 and a small ε₂.", "From 2.06 eV to 3.76 eV, ε₁ is negative for one polarisation and positive for another, and that is the widest of several such stretches. But to count as hyperbolic it has to be larger in size than ε₂ in both, and no such range is 0.05 eV wide. Within that stretch it comes nearest at 3.50 eV, where ε is −1.6 + 6.7i at 22° from a and 2.2 + 9.4i along b."]}, "run_times": {"this_property": ["r²SCAN single point with independent-particle optics (10 atoms, 200 k-points, 118 empty bands, k·p interpolation between 100 of the k-points): 72 s on 16 vCPUs (Intel Xeon)."]}}